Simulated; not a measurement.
{"formula": "BaWN3", "space_group": "C2", "property": "electric field gradients and quadrupole couplings", "method": {"name": "r²SCAN", "program": "dft", "known_error": "In our tests on 74 crystals, 83 quadrupole couplings of various elements lay typically 10% from the measured ones, and within 25% four times in five, though small ones can be far off."}, "notes": ["The gradients are for atoms at rest. Vzz is the tensor's principal value of largest size. A coupling is the size of eQVzz/h, for the isotope's tabulated quadrupole moment Q (Stone, IAEA, INDC(NDS)-0833, 2021). A site's number counts its element's sites in the structure's order.", "Spin–orbit coupling is left out, which can move the gradients at and beside W. In our tests it moved some heavy elements' by next to nothing, and Bi's in Bi₂Se₃ by over half.", "We haven't compared a gradient at W with measurement, so the known error doesn't cover it."], "caution": "The crystal's structure or ground state is in some doubt; see the notes after the results.", "structure": {"cell": {"a": 7.617, "b": 11.19, "c": 5.5, "beta": 128.35}, "sites": [["Ba", "4c", 0.2386, 0, 0.4746], ["W", "4c", 0.1869, 0.2651, 0.9206], ["N", "2a", 0, 0.1857, 0], ["N", "2b", 0, 0.3172, 0.5], ["N", "4c", 0.0985, 0.6628, 0.0277], ["N", "4c", 0.1825, 0.8993, 0.8726]], "relaxed_in": "r²SCAN", "starting_structure": "a calculated one from the Alexandria database"}, "values": {"sites": {"Ba": {"Vzz_1e21_V_per_m2": 8.52, "asymmetry": 0.55, "isotope": "137Ba", "quadrupole_coupling_size_MHz": 48.6, "highest_NQR_line_MHz": 25.5}, "W": {"Vzz_1e21_V_per_m2": -17.5, "asymmetry": 0.24}, "N1": {"Vzz_1e21_V_per_m2": 1.86, "asymmetry": 0.62, "Vzz_axis": "at 68° to its shortest bond (to W)", "isotope": "14N", "quadrupole_coupling_size_MHz": 0.919, "highest_NQR_line_MHz": 0.831}, "N2": {"Vzz_1e21_V_per_m2": -1.28, "asymmetry": 0.64, "Vzz_axis": "along b", "isotope": "14N", "quadrupole_coupling_size_MHz": 0.632, "highest_NQR_line_MHz": 0.574}, "N3": {"Vzz_1e21_V_per_m2": 5.94, "asymmetry": 0.61, "Vzz_axis": "towards a neighbouring N", "isotope": "14N", "quadrupole_coupling_size_MHz": 2.94, "highest_NQR_line_MHz": 2.65}, "N4": {"Vzz_1e21_V_per_m2": -3.67, "asymmetry": 0.38, "Vzz_axis": "towards a neighbouring W", "isotope": "14N", "quadrupole_coupling_size_MHz": 1.82, "highest_NQR_line_MHz": 1.54}}}, "ground_state": {"method": "r²SCAN", "program": "dft", "energy_above_hull_meV_per_atom": 77, "magnetic_order": "none"}, "notes_on_the_results": {"notes": ["By Löwdin's projections, N1's p orbital along the axis of Vzz holds 1.39 electrons, and the two across it 1.43 each on average; N3's p orbital along the axis of Vzz holds 1.12 electrons, and the two across it 1.43 each on average; N4's p orbital along the axis of Vzz holds 1.37 electrons, and the two across it 1.33 each on average. These counts move charge from anions to cations, so they compare only between sites with like neighbours, and to about 0.03 electron. In our tests such counts followed large changes of a gradient, but not always those of about 10%.", "The remaining notes are on the crystal's structure and ground state.", "Another structure of this formula, one from the Materials Project in space group P2_1/c, lies 40 meV per atom below the crystal.", "At its size, the gap in r²SCAN is typically 20 to 40% too narrow, by our tests, and can be under half the real one."]}, "run_times": {"this_property": ["r²SCAN single point with electric field gradients (10 atoms, 224 k-points): 46 s on 4 vCPUs (Intel Xeon).", "r²SCAN single point (10 atoms, 224 k-points): 33 s on 4 vCPUs (Intel Xeon).", "Together these used 5.3 vCPU-minutes."]}}